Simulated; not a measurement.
{"formula": "MgZnSe2", "space_group": "I-42d", "property": "vacancy", "of": {"defect": "Mg vacancy", "charge": 0}, "method": {"name": "r²SCAN+rVV10 supercell, relaxed in a fixed cell", "program": "dft", "known_error": "In 25 pure metals the vacancy's energy was 0.3 eV from the measured one on average and up to 1.1 eV off, and five vacancies other than O's in compounds with a gap were 0.2 to 1.1 eV too low; no alloy or metallic compound was checked, and of magnetic compounds only two oxides, whose O vacancies were 0.3 and 0.9 eV too high."}, "notes": ["It is in a supercell of 64 atoms that repeats every 11.6 Å.", "In the compound the chemical potential of Mg is at most its element's, and wherever it is lower, the vacancy costs less by as much.", "Only the neutral defect was calculated, though in a crystal with a gap a charged one may cost less.", "The remaining notes are on the crystal's structure and ground state.", "The gap in r²SCAN+rVV10 is typically 20 to 30% too narrow, by our tests."], "caution": "Some of these results are doubtful; see the notes after them.", "values": {"formation_energy_with_its_atom_put_in_its_element_eV": 5.42, "element_as": "hcp Mg (space group P6_3/mmc)", "change_of_net_moment_muB": 0.0}, "structure": {"cell": {"a": 5.8, "c": 11.514}, "sites": [["Mg", "4a", 0, 0, 0], ["Zn", "4b", 0, 0, 0.5], ["Se", "8d", 0.2657, 0.25, 0.125]], "relaxed_in": "r²SCAN+rVV10", "starting_structure": "a calculated one from the Alexandria database"}, "ground_state": {"method": "r²SCAN+rVV10", "program": "dft", "energy_above_hull_meV_per_atom": 25, "magnetic_order": "none"}, "notes_on_the_results": {"notes": ["With no atom moved, it would take 5.66 eV in a run without spin, and perhaps far less with spin.", "Relaxing moves the nearest atoms: 4 Se by 0.11 to 0.85 Å inwards. The distances that shorten by 0.4 Å or more, to under 3.6 Å, are 1 Se–Se from 4.15 to 2.44 Å and 1 Se–Se from 4.15 to 3.59 Å. One further Zn atom moves by 0.6 Å.", "The crystal's gap in r²SCAN+rVV10 is 2.58 eV, and the vacancy leaves 2.0 empty states in it, about 1.6 eV above the valence band. Its filled levels lie up to about 0.3 eV above the valence band.", "A learned potential (PET-OMat) gave DFT its first guess. It also pushed the atoms around this vacancy to look for other minima, and the lowest that it reached in that way led DFT to a higher form. Two further starting structures for DFT had a new bond between two of the vacancy's anions. One of those gave the lowest form. Also relaxed: the same site from its first guess, 0.01 eV higher (its largest move is Se's 0.14 Å); the same site from a starting structure with bonded anions, 0.06 eV higher (its largest move is Se's 0.91 Å and its shortest new contact is Se–Se at 2.43 Å); the same site from a pushed guess, 0.52 eV higher (its largest move is Mg's 2.24 Å and its shortest new contact is Mg–Se at 2.75 Å)."]}, "run_times": {"this_property": ["The learned potential PET-OMat, relaxations of a supercell with a vacancy (63 atoms, 1 defect position): 37 s on 16 vCPUs (AMD EPYC).", "r²SCAN+rVV10 relaxation in a fixed cell, 7 runs (9 k-points): from 37 s (63 atoms, 4 steps) to 1.9 min (63 atoms, spin-polarised, 4 steps) on 16 vCPUs (AMD EPYC), summing to 9.6 min.", "r²SCAN+rVV10 single point, 15 runs (63 atoms): from 31 s (9 k-points) to 2.1 min (9 k-points, spin-polarised) on 16 vCPUs (AMD EPYC), summing to 16 min.", "r²SCAN+rVV10 single point, 2 runs (8 atoms): 7 s (72 k-points) and 9 s (128 k-points) on 4 vCPUs.", "Together these used 7.1 vCPU-hours.", "Its runs, timed or not, include those on the perfect crystal, but not any shared ones behind its element's energy."]}}